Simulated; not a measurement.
{"formula": "Nb3Sn", "space_group": "Pm-3n", "property": "the bulk modulus, at the volume where the RPA's energy is least", "method": {"name": "the RPA on the bulk modulus, starting from the crystal as relaxed in r²SCAN", "program": "VASP 6.6.1; our DFT code", "by_quantity": ["bulk modulus: RPA"], "in_general": "Exact exchange plus correlation in the random-phase approximation (RPA), on r²SCAN's orbitals, at five volumes, without vibrations. The ground state's own method gives the curve's shape. Against measurements listed by Goldzak et al. (2022) and Levämäki et al. (2014), it missed on average by 2% for seven simple insulators, 4% for ten nonmagnetic transition metals and 7% for five soft metals. r²SCAN missed by 3, 8 and 6%. VASP gives the exchange and correlation energies, or our DFT code for a soft metal, and in a check the other repeats them. Our own scripts choose the cells, combine and extrapolate the runs, and fit the curve.", "caveats": ["The error is judged from the energies' scatter and their changes with the settings, and from the error of the volume, on which a modulus depends steeply. It leaves out the RPA's own error."]}, "notes": ["VASP calculated the energy by the RPA, with exact exchange, on r²SCAN's orbitals, at 15.27, 16.88, 18.65, 20.61 and 22.78 Å³ per atom.", "The error is judged from the energies' scatter and their changes with the settings, and from the error of the volume, on which a modulus depends steeply. It leaves out the RPA's own error. The calculations went as far as 64 k-points."], "structure": {"cell": {"a": 5.304}, "sites": [["Nb", "6c", 0.25, 0, 0.5], ["Sn", "2a", 0, 0, 0]], "relaxed_in": "r²SCAN", "starting_structure": "a measured one from the Crystallography Open Database"}, "values": {"bulk_modulus_by_the_RPA_in_GPa": 171}, "notes_on_the_results": {"notes": ["Bulk modulus by the RPA: 171 ± 10 GPa, at zero pressure and without vibrations. That is at 18.47 Å³ per atom, where its energy is least.", "From the same cells r²SCAN gives 170 GPa, at its own 18.65 Å³ per atom. The two methods' own moduli differ by no more than the error, so this doesn't settle which is the larger.", "At those volumes the RPA's energy lies 410, 91, 0, 118 and 377 meV per atom above the lowest of them, and r²SCAN's figures are 456, 106, 0, 92 and 344.", "It was run without spin, though it was relaxed with small moments, and the error has no allowance for those.", "r²SCAN's curve is scaled and tilted to fit the RPA's energies, which scatter about it by 4.7 meV per atom. The symmetry is kept, so nothing here tests whether the crystal is stable."], "on_the_method": {"uncertainty_of_the_calculation": {"bulk modulus": "9 GPa"}}}, "run_times": {"this_calculation": ["Our DFT code, r²SCAN relaxation in a fixed cell, 6 runs (8 atoms, 686 k-points, spin-polarised, 1 step): 15 to 24 s each on 16 vCPUs, summing to 1.9 min."]}}